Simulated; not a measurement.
{"formula": "ZrCu5", "space_group": "F-43m", "property": "electric field gradients and quadrupole couplings", "method": {"name": "r²SCAN", "program": "dft", "known_error": "In our tests on 74 crystals, 83 quadrupole couplings of various elements lay typically 10% from the measured ones, and within 25% four times in five, though small ones can be far off."}, "notes": ["The gradients are for atoms at rest. Vzz is the tensor's principal value of largest size. A coupling is the size of eQVzz/h, for the isotope's tabulated quadrupole moment Q (Stone, IAEA, INDC(NDS)-0833, 2021). A site's number counts its element's sites in the structure's order."], "values": {"sites": {"Zr": {"Vzz_1e21_V_per_m2": 0.0}, "Cu1": {"Vzz_1e21_V_per_m2": 0.0}, "Cu2": {"Vzz_1e21_V_per_m2": -5.49, "asymmetry": 0.0, "Vzz_axis": "along ⟨111⟩", "isotope": "63Cu", "quadrupole_coupling_size_MHz": 29.2, "highest_NQR_line_MHz": 14.6}}}, "structure": {"cell": {"a": 6.824}, "sites": [["Zr", "4a", 0, 0, 0], ["Cu", "4c", 0.25, 0.25, 0.25], ["Cu", "16e", 0.6241, 0.6241, 0.6241]], "relaxed_in": "r²SCAN", "starting_structure": "a calculated one from the Materials Project"}, "ground_state": {"method": "r²SCAN", "program": "dft", "energy_above_hull_meV_per_atom": 1, "magnetic_order": "none"}, "notes_on_the_results": {"notes": ["By Löwdin's projections, Cu2's d orbitals hold 9.73 electrons, and dxy + dx²−y² − (dxz + dyz)/2 − dz² is −0.03, with z along the axis of Vzz. These counts move charge from anions to cations, so they compare only between sites with like neighbours, and to about 0.03 electron. A positive imbalance makes Vzz more positive, but uneven p orbitals, which aren't counted, often outweigh it."]}, "run_times": {"this_property": ["r²SCAN single point with electric field gradients, 2 runs (6 atoms): 8 s (13×13×13 k-mesh) and 13 s (17×17×17 k-mesh) on 4 vCPUs (AMD EPYC).", "r²SCAN single point (6 atoms, 10×10×10 k-mesh): 6 s on 4 vCPUs (AMD EPYC).", "Together these used 1.8 vCPU-minutes."]}}